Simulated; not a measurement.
{"reaction": "GaH2(OiPr) → GaH + iPrOH", "what": "Reductive elimination of H–OiPr from dihydrido(isopropoxo)gallium, in the gas", "ligands": {"OiPr": "isopropoxo"}, "about": "Each species is calculated as one uncharged molecule in vacuum, in its lowest form found, whatever its form in a real solid, liquid or vapour. Molecules are chosen to fill series, and some have never been made.", "series": ["Reductive elimination of H–OiPr from MH2(OiPr), in the gas", "Reductive elimination of H–X from GaH2X, in the gas"], "method": {"program": "The DFT code, in Gaussian basis sets, with all electrons and scalar relativity (X2C).", "structures": "Shapes, conformers and spins were searched with the learned potential OrbMol-v2. The lowest few of each spin were then relaxed in PBE0-D3(BJ), which also gave the harmonic vibrations. That used x2c-TZVPPall on C and H, and the energies' basis on other atoms.", "energies": "Single points on those structures, each with a search for lower electronic states, in x2c-TZVPPall (quadruple zeta from K on) with added diffuse functions, and with no counterpoise correction. Open shells are unrestricted, and so is a singlet where that lowers it. Each species has the spin that is lowest in ωB97M-V, which is the main method. ωB97M(2) is a double hybrid.", "CCSD(T)": "On restricted Hartree–Fock orbitals, in x2c-TZVPPall, plus MP2's change on going to x2c-QZVPPall with added diffuse functions. Hf to Hg instead have cc-pwCVTZ-PP and cc-pwCVQZ-PP, with core potentials. The valence is correlated, with any shells just under it, and the rest is frozen. It isn't extrapolated to a complete basis.", "thermal_terms": "An ideal gas at 1 bar, of rigid rotors with PBE0-D3(BJ)'s unscaled harmonic vibrations. The entropy of modes under about 100 cm⁻¹ is damped by Grimme's formula. Only one conformer counts, so entropies and free energies of floppy molecules are rough. All the methods share these terms, and the spin–orbit shift.", "charges_and_bond_orders": "Intrinsic charges and spin populations come from the DFT code's own form of intrinsic atomic orbitals, and bond orders are Wiberg–Mayer indices in similar orbitals.", "spin_orbit_coupling": "Only degenerate radicals' first-order lowering is counted, from their PBE0 orbitals, or for a free atom from the DFT code's built-in PBE atom."}, "check_against_measurements": "This reaction counts as unchecked, as the check had too few cases like it. On 16 measured enthalpies of reductive elimination (of H2, CH4, SiH4 or a halogen, mostly from groups 13 and 14), ωB97M-V is off by a mean of 11 kJ/mol (3.7%), and passes the marks that were set beforehand.", "check_of_the_search": "Of 139 random reactions that were searched again, with 2.5 times the effort and other random starts, 0 of 263 species and 2 of 32 saddles came out over 4 kJ/mol lower. The largest fall in a barrier was 41 kJ/mol (13%). The reaction enthalpies moved by a mean of 0.1 kJ/mol (0.04%). That leaves out 1 whose repeat hadn't ended.", "products_less_reactants": {"enthalpy_at_298_K_kJ_per_mol": {"ωB97M-V": 122.2, "PBE0-D3(BJ)": 127.8, "r²SCAN-D4": 147.9, "ωB97M(2)": 134.2, "CCSD(T)": 126.5}, "agreement": "The 5 values agree on its sign. They span 26 kJ/mol, or 21% of ωB97M-V's.", "its_parts_kJ_per_mol": {"ωB97M-V electronic energy": 118.9, "spin–orbit shift": 0.0, "PBE0-D3(BJ) zero-point energy": 0.5, "heating to 298 K": 2.8}, "PBE0-D3(BJ)_entropy_at_298_K_J_per_mol_K": 145, "ωB97M-V_Gibbs_energy_at_1_bar_kJ_per_mol": {"298 K": 79, "500 K": 49, "700 K": 19}, "D3(BJ)_dispersion's_part_of_PBE0's_value_kJ_per_mol": 5.7}, "barrier": {"path": "One step, in the reactant's spin, in which a hydrogen moves from the centre to the ligand, which leaves. No other mechanism was searched, and one may be faster.", "search": "It's the lowest found in 24 tries with the learned potential OrbMol-v2, refined in PBE0-D3(BJ). Only the potential's own saddle, which lies close by, was followed downhill to both sides.", "check_against_measurements": "This reaction counts as unchecked, as the check had too few cases like it. A check on 9 measured activation energies (of β-hydride elimination from alkyls of B, Al and Ga, and of the decay of SiH4, Si2H6 and GeH4) missed its marks, as only 5 gave a saddle in PBE0. With ωB97M-V added for such saddles, 9 of the same cases give one, and ωB97M-V is off by a mean of 10 kJ/mol (6.3%), and most on Si2H6, whose saddle lies under its products. Its changes between like molecules are 83% off, and too few are clear for a verdict.", "from_the_separate_reactants_to_the_saddle_without_tunnelling": {"enthalpy_at_298_K_kJ_per_mol": {"ωB97M-V": 235.2, "PBE0-D3(BJ)": 223.2, "r²SCAN-D4": 217.7, "ωB97M(2)": 239.4, "CCSD(T)": 233.6}, "agreement": "The 5 values agree on its sign. They span 22 kJ/mol, or 9% of ωB97M-V's.", "its_parts_kJ_per_mol": {"ωB97M-V electronic energy": 243.4, "spin–orbit shift": 0.0, "PBE0-D3(BJ) zero-point energy": -8.6, "heating to 298 K": 0.4}, "PBE0-D3(BJ)_entropy_at_298_K_J_per_mol_K": 9, "ωB97M-V_Gibbs_energy_at_1_bar_kJ_per_mol": {"298 K": 232, "500 K": 231, "700 K": 230}, "D3(BJ)_dispersion's_part_of_PBE0's_value_kJ_per_mol": -0.3}, "saddle_in_PBE0-D3(BJ)": {"imaginary_wavenumber_cm⁻¹": 1443, "breaking": [{"bond": "Ga–H", "length_Å": 1.639, "order": 0.67}, {"bond": "Ga–O", "length_Å": 1.976, "order": 0.71}], "forming": [{"bond": "O–H", "length_Å": 1.397, "order": 0.27}], "moving_hydrogen's_intrinsic_charge_e": 0.16, "centre's_intrinsic_charge_e": 0.4, "atoms_Å": "Ga 0.000 0.000 0.000; H 0.648 -1.205 0.793; H -0.282 1.585 -0.305; C 2.171 3.706 0.686; C 1.684 2.362 1.183; C 2.806 1.502 1.727; O 1.050 1.671 0.110; H 2.636 4.276 1.494; H 1.342 4.290 0.285; H 2.907 3.567 -0.109; H 0.947 2.528 1.981; H 3.570 1.352 0.961; H 3.273 1.975 2.593; H 2.434 0.522 2.036"}}, "rates": {"method": "Transition-state theory for this one path, with no tunnelling or recrossing. It's capped where the step or its reverse would outrun the collisions of hard spheres 5 Å across. It's the forward rate alone, in the high-pressure limit, so a small molecule at a reactor's pressure can be far slower, and a surface far faster. The rates aren't checked against measurements, and an error of 10 kJ/mol changes one 8-fold at 300 °C. The methods share their entropies, whose error can be tenfold too, and isn't in the spread.", "200 °C": {"log10_of_the_rate_per_s": {"ωB97M-V": -12.5, "PBE0-D3(BJ)": -11.2, "r²SCAN-D4": -10.6, "ωB97M(2)": -13.0, "CCSD(T)": -12.4}, "spread_across_methods_in_powers_of_ten": 2.4, "in_ωB97M-V": {"set_by": "the saddle", "ΔH_kJ_per_mol": 235, "log10_of_the_prefactor_of_exp(−ΔH/RT)_per_s": 13.4}}, "300 °C": {"log10_of_the_rate_per_s": {"ωB97M-V": -8.0, "PBE0-D3(BJ)": -6.9, "r²SCAN-D4": -6.4, "ωB97M(2)": -8.3, "CCSD(T)": -7.8}, "spread_across_methods_in_powers_of_ten": 2.0, "in_ωB97M-V": {"set_by": "the saddle", "ΔH_kJ_per_mol": 234, "log10_of_the_prefactor_of_exp(−ΔH/RT)_per_s": 13.4}}, "400 °C": {"log10_of_the_rate_per_s": {"ωB97M-V": -4.7, "PBE0-D3(BJ)": -3.8, "r²SCAN-D4": -3.4, "ωB97M(2)": -5.1, "CCSD(T)": -4.6}, "spread_across_methods_in_powers_of_ten": 1.7, "in_ωB97M-V": {"set_by": "the saddle", "ΔH_kJ_per_mol": 234, "log10_of_the_prefactor_of_exp(−ΔH/RT)_per_s": 13.4}}}, "species": [{"species": "GaH2(OiPr)", "name": "dihydrido(isopropoxo)gallium", "formula": "C3H9GaO", "spin": "singlet", "starts_relaxed": {"by the learned potential": 32, "by DFT, until clearly higher": 2}, "in_PBE0-D3(BJ)": {"bonds_to_the_centre": [{"ligand": "H", "count": 1, "distances_Å": {"Ga–H": 1.55}, "bond_order": 0.91, "relaxed_force_constant_N_per_m": 230, "ligand's_intrinsic_charge_e": -0.17}, {"ligand": "H", "count": 1, "distances_Å": {"Ga–H": 1.54}, "bond_order": 0.94, "relaxed_force_constant_N_per_m": 241, "ligand's_intrinsic_charge_e": -0.15}, {"ligand": "OiPr", "count": 1, "distances_Å": {"Ga–O": 1.774}, "bond_order": 0.91, "relaxed_force_constant_N_per_m": 377, "ligand's_intrinsic_charge_e": -0.42}], "angles_degrees": {"H–Ga–H": [131], "H–Ga–O": [114, 116]}, "centre's_charge_e": {"intrinsic": 0.74, "Bader": 1.38}, "dipole_moment_D": 1.06, "highest_filled_level_eV": -7.82, "orbital_gap_eV": 6.59, "zero_point_energy_kJ_per_mol": 292.8, "entropy_at_298_K_J_per_mol_K": 358, "strongest_harmonic_infrared_bands_[cm⁻¹,km/mol]": [[720, 138], [1163, 120], [1994, 114], [2040, 146], [3128, 103]], "atoms_Å": "Ga 0.000 0.000 0.000; H -0.885 -0.221 1.253; H -0.134 -0.554 -1.430; C 1.674 3.183 1.292; C 1.711 1.677 1.466; C 3.071 1.196 1.932; O 1.402 1.062 0.231; H 1.916 3.691 2.228; H 0.684 3.509 0.969; H 2.398 3.488 0.533; H 0.964 1.396 2.225; H 3.830 1.450 1.189; H 3.346 1.658 2.882; H 3.072 0.112 2.062"}}, {"species": "GaH", "name": "gallium monohydride", "formula": "HGa", "spin": "singlet", "spins_tried": ["singlet", "triplet"], "starts_relaxed": {"by the learned potential": 14, "by DFT, until clearly higher": 2}, "in_PBE0-D3(BJ)": {"bonds_to_the_centre": [{"ligand": "H", "count": 1, "distances_Å": {"Ga–H": 1.674}, "bond_order": 0.96, "relaxed_force_constant_N_per_m": 145, "ligand's_intrinsic_charge_e": -0.2}], "centre's_charge_e": {"intrinsic": 0.2, "Bader": 0.51}, "dipole_moment_D": 0.47, "highest_filled_level_eV": -5.97, "orbital_gap_eV": 4.27, "zero_point_energy_kJ_per_mol": 9.4, "entropy_at_298_K_J_per_mol_K": 200, "strongest_harmonic_infrared_bands_[cm⁻¹,km/mol]": [[1572, 852]], "atoms_Å": "Ga 0.000 0.000 0.000; H -1.279 0.527 0.943"}}, {"species": "iPrOH", "name": "isopropanol", "formula": "C3H8O", "smiles": "CC(C)O", "spin": "singlet"}], "run_times": ["search over shapes, conformers and spins, with the learned potential OrbMol-v2, 3 runs (2 to 14 atoms): 13 to 88 s each on 4 vCPUs (AMD EPYC).", "PBE0-D3(BJ) relaxations and vibrations, in the DFT code, 3 runs (2 to 14 atoms): 21 to 188 s each on 4 vCPUs (AMD EPYC).", "single points in four functionals, with PBE0's charges and bond orders, in the DFT code, 4 runs (2 to 14 atoms): 22 to 104 s each on 4 vCPUs (AMD EPYC).", "CCSD(T) in a triple-zeta basis, and MP2 in a quadruple-zeta one, in the DFT code, 2 runs (14 atoms): 61 to 70 s each on 16 vCPUs (AMD EPYC).", "CCSD(T) in a triple-zeta basis, and MP2 in a quadruple-zeta one, in the DFT code (2 atoms): 5 s on 4 vCPUs (AMD EPYC).", "CCSD(T) in a triple-zeta basis, and MP2 in a quadruple-zeta one, in the DFT code (12 atoms): 17 s on 8 vCPUs (AMD EPYC).", "search for the saddle point, with the learned potential OrbMol-v2 (14 atoms): 222 s on 4 vCPUs (AMD EPYC).", "PBE0-D3(BJ) saddle search and vibrations, in the DFT code (14 atoms): 94 s on 4 vCPUs (AMD EPYC)."]}